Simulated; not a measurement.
{"what": "The least recoil energy that knocks Hf off a surface, as in sputtering and in the ion step of plasma atomic layer etching", "surface": "bare amorphous HfO₂, then modified (O replaced by 2 Br: 3 in the cell, or 2.5 per nm²)", "kick": "It's given to the Hf atom, along the outward normal.", "series": "Other records change the material, its ending, the modifier, its coverage, the kicked atoms or the angle.", "method": "Born–Oppenheimer molecular dynamics in plane-wave PAW DFT, with r²SCAN in VASP, a cutoff of 400 eV and no dipole correction. It has Γ alone, Gaussian smearing of 0.08 eV, whose free energy it follows, and the PAW files Br, H, Hf_pv and O.", "search": "The kicked atoms are given one common velocity, and the rest start still, at 0 K. Velocity Verlet moves them on VASP's forces, with no thermostat and a time step that keeps each move under about 0.1 Å. As bonds stretch, the electrons are solved again from spin-polarised starts, and a lower state is taken. A trial near the threshold then goes back to about where that state became the lower. The energy that it still gains is added to the outward motion of the kicked atoms and their ligands. A trial ends once the leading atom has turned back, or has come clear, with whatever it carries, by 2.5 Å more than the covalent radii's sum and at least 4 Å, or by 0.8 Å less once it's over the whole slab and pulled by under 0.2 eV/Å. One that does neither in 1.6 ps or 700 steps, or that nears the slab's next image, counts as not leaving. One that is clear counts as leaving if it has energy to spare. That is its kinetic energy along the normal, less the binding that remains and the numerical drift of the total energy, of which a hot molecule, or one with atoms that weren't kicked, is charged only its rise's share. The binding comes from the slab and the fragment calculated apart, each neutral and as it stands. Kicks are tried until one that takes it off and one that doesn't lie within 6%. That assumes that a stronger kick never does less, which can fail where the atom runs into others or can take them with it. Where that seemed likely, a weaker kick was tried too.", "limits": "This is one site and one direction, and counts only the first flight. What leaves is taken to be neutral, and the electrons stay in their lowest state that was found. Their total spin is free to change, which a real flight may be too quick for, and would then cost more. There are no vibrations, which would spread the threshold, and no spin–orbit coupling, which would lower it for a heavy open-shell atom. It isn't the ion energy at which sputtering begins, since an ion passes on only part of its energy, and that has to be turned outwards.", "check_against_measurements": "Three thresholds in r²SCAN were checked against electron-beam damage. A threshold's largest part is the energy to free an atom, which was checked by 24 elements' cohesive energies, without zero-point or spin–orbit terms. In r²SCAN those are a mean of 0.36 eV (6%) off, and the differences between elements 0.51 eV (25%), of which 94% have the right sign. The three thresholds meet the marks that were set beforehand, and those differences miss theirs, of 20%. Neither check has a surface of this sort, so it's unchecked.", "slab": "Hf₂₈Br₆H₆O₅₆, over 119 Å². The slab was cut from a glass that the learned potential PET-MAD-S 1.6 quenched from the melt, and that r²SCAN+rVV10 relaxed to zero stress. Its lower part is held, and carries three split water molecules. That potential placed the water, and annealed the slab, and r²SCAN+rVV10 then chose among several forms. Of the surface before its modification: This is one patch of 1.2 nm² of one glass, whose sites differ from each other and from other patches'. The modified layer is the lowest, in r²SCAN+rVV10 in our DFT code, of those that learned potentials proposed after 5,851 trial structures. A plasma leaves a layer that is less ordered, and often thicker. Its lattice is r²SCAN+rVV10's, from our DFT code. Its free atoms were relaxed in r²SCAN in VASP, to a largest force of 0.03 eV/Å.", "threshold_in_r²SCAN": {"eV": 11.9, "between_eV": [11.6, 12.24], "found": "as the middle of those two kicks, to within 2.7%", "the_Hf_leaves_just_above_it_as": "HfBr₄"}, "the_kicked_atoms": {"about": "In r²SCAN, before the kick. Bonds are judged by distance, up to 1.25 times the covalent radii's sum, but none is counted between a compound's cations, and only one for an H on a non-metal. Bader's charges scatter by about 0.1 e between like atoms.", "kicked_mass_Da": 178.5, "depth_of_the_Hf_under_the_highest_atom_Å": 1.62, "bonds_to_the_rest_Å": {"Hf–O": [1.97, 1.98, 2.02], "Hf–Br": [2.72, 2.79, 2.95, 3.08]}, "in_the_way": "Going straight, a kicked Hf would pass 2.30 Å from Br 95. They're 2.79 Å apart at rest, and their covalent radii sum to 2.95. That atom is carried off too.", "Bader_charges_e": {"the_kicked_Hf": 2.45, "mean_of_the_atoms_that_hold_it": {"Br": -0.63, "O": -1.3}}, "the_slab's_gap_on_these_k_points_eV": 3.63}, "frozen_removal_energy": {"about": "The energy to take the kicked atoms far away with every atom frozen, theirs and the slab's, as single points on the r²SCAN structure. The slab and the free atoms are each neutral, and each the lowest that a few starting spins led to. The other methods start from r²SCAN's electronic states, and only rVV10 has long-range dispersion. Nothing relaxes, so it's more than a desorption energy.", "eV": {"r²SCAN": 21.56, "r²SCAN+rVV10": 21.87, "PBEsol": 21.36, "RPBE": 19.17, "HSE06": 21.87}, "the_methods": "agree that it costs energy", "spread_eV": 2.7, "spread_%_of_r²SCAN's": 12.5, "moments_in_r²SCAN_μB": {"free Hf": 2, "the slab that is left": 4.0}}, "trials_in_r²SCAN": [{"kick_eV": 11.6, "outcome": "the Hf turned back", "after_fs": 525, "steps_calculated": 177, "highest_rise_Å": 3.69, "drift_of_the_total_energy_%_of_the_kick": 5.8}, {"kick_eV": 12.24, "outcome": "HfBr₄ leaves", "after_fs": 1023, "steps_calculated": 343, "highest_rise_Å": 5.45, "binding_that_remains_eV": 0.17, "spare_eV": 0.36, "drift_of_the_total_energy_%_of_the_kick": 9.8}, {"kick_eV": 12.94, "outcome": "HfBr₄ leaves", "after_fs": 449, "steps_calculated": 152, "highest_rise_Å": 5.26, "binding_that_remains_eV": 0.07, "spare_eV": 0.96, "drift_of_the_total_energy_%_of_the_kick": 3.8}, {"kick_eV": 21.56, "outcome": "HfBr₄ leaves", "after_fs": 234, "steps_calculated": 85, "highest_rise_Å": 5.17, "kinetic_energy_along_the_normal_eV": 6.63, "binding_that_remains_eV": 0.06, "spare_eV": 6.44, "gained_by_changes_of_spin_state_eV": 0.01, "drift_of_the_total_energy_%_of_the_kick": 0.9}, {"kick_eV": 30.49, "outcome": "HfBr₄ leaves", "after_fs": 208, "steps_calculated": 89, "highest_rise_Å": 5.98, "kinetic_energy_along_the_normal_eV": 9.81, "binding_that_remains_eV": 0.11, "spare_eV": 9.52, "drift_of_the_total_energy_%_of_the_kick": 0.8}], "the_slowest_flight_that_left": {"about": "In r²SCAN, after the kick of 12.24 eV. The rise, the kinetic energy and the pull are along the normal, for the centre of mass of the kicked atoms with any ligands that hung on them, less any that have broken away. Their moment is that within the PAW spheres, which hold only part of it.", "columns": ["fs", "rise_Å", "kinetic_energy_eV", "the_cell's_potential_energy_eV", "pull_back_eV_per_Å", "moment_μB"], "rows": [[15.48, 0.54, 10.09, 1.95, 6.59, 0.0], [32.93, 1.06, 6.19, 5.07, 7.81, 0.0], [53.93, 1.52, 3.14, 6.86, 5.1, 0.0], [86.93, 2.01, 1.29, 7.97, 2.72, 0.0], [143.93, 2.5, 0.33, 7.64, 1.92, 0.0], [275.92, 3.03, 0.74, 8.74, -1.98, 0.0], [335.92, 3.51, 0.17, 8.86, 1.67, 0.0], [434.92, 4.0, 0.27, 9.66, 0.87, 0.0], [710.91, 4.5, 0.29, 8.07, -0.5, 0.0], [848.9, 5.01, 0.16, 8.82, 0.66, 0.0]], "hardest_pull_eV_per_Å": 7.94, "at_a_rise_of_Å": 0.9, "as_HfBr₄_comes_clear": {"angle_from_the_normal_deg": 28, "kinetic_energy_of_its_sideways_motion_eV": 0.2, "kinetic_energy_of_its_rotation_and_vibration_eV": 1.21, "kinetic_energy_of_the_slab_eV": 2.76, "largest_move_of_an_atom_of_the_slab_Å": 3.93}}, "least_energy_of_a_particle_that_could_give_the_kick": {"about": "By the kinematics of one elastic head-on collision, from the r²SCAN threshold. They hold only for one direct hit from behind the atom, as by an electron that has crossed a thin foil, and aren't thresholds for a plasma's ions.", "an_ion_eV": {"He": 139.0, "Ne": 32.7, "Ar": 19.9, "Kr": 13.7, "Xe": 12.2}, "an_electron_keV": 608.0}, "tests_of_the_method": {"The frozen removal energy in r²SCAN on a shifted 2×2 mesh": {"eV": 21.64, "difference_eV": 0.08, "difference_%": 0.4}}, "structure": {"about": "In Å, with atoms counted from 0.", "cell": [[11.045, 0.0, 0.0], [-0.301, 10.819, 0.0], [0.0, 0.0, 25.7]], "symbols": ["O", "O", "O", "Hf", "Hf", "O", "O", "O", "Hf", "O", "Hf", "Hf", "O", "O", "O", "O", "O", "Hf", "O", "Hf", "Hf", "O", "O", "O", "O", "O", "O", "Hf", "O", "O", "Hf", "O", "Hf", "Hf", "O", "Hf", "O", "O", "O", "Hf", "O", "H", "H", "O", "H", "H", "O", "H", "H", "O", "Hf", "O", "O", "O", "O", "O", "Hf", "Hf", "O", "O", "Hf", "O", "O", "Hf", "O", "O", "O", "O", "Hf", "O", "Hf", "O", "Hf", "O", "O", "O", "O", "Hf", "O", "Hf", "Hf", "Hf", "O", "O", "O", "Hf", "O", "O", "O", "Hf", "Br", "Br", "Br", "Br", "Br", "Br"], "positions": [[4.261, 1.958, 4.916], [9.528, 8.735, 4.066], [10.165, 4.413, 4.75], [1.026, 4.792, 4.981], [-0.088, 9.996, 4.558], [4.146, 7.474, 2.655], [6.901, 8.256, 4.61], [1.971, 3.436, 3.627], [3.057, 7.979, 4.209], [5.046, 4.194, 6.951], [2.333, 1.742, 4.914], [5.618, 2.347, 6.356], [9.872, 0.572, 5.287], [7.57, 2.533, 5.751], [1.544, 9.102, 3.87], [0.983, 5.385, 6.872], [2.018, 6.307, 4.3], [8.725, 8.243, 5.782], [9.403, 6.454, 6.39], [8.717, 4.309, 6.109], [5.617, 9.168, 6.042], [10.53, 9.066, 6.431], [4.279, 2.08, 8.061], [5.564, 0.263, 6.567], [1.72, 0.124, 5.932], [3.958, 7.954, 6.117], [6.887, 7.56, 6.973], [8.797, 1.012, 6.78], [7.66, 9.826, 6.836], [9.74, 2.813, 7.216], [-0.152, 6.857, 7.828], [7.726, 4.499, 7.956], [0.732, 10.249, 7.7], [0.517, 3.438, 7.92], [1.548, 3.061, 6.13], [6.206, 5.764, 7.69], [1.466, 8.172, 7.661], [6.846, 1.814, 8.203], [5.192, 9.052, 8.168], [3.387, 7.977, 8.179], [6.962, 5.309, 5.578], [6.879, 6.044, 4.958], [6.892, 8.544, 3.691], [1.034, 0.885, 3.479], [0.503, 1.544, 3.021], [2.618, 3.776, 3.006], [4.565, 9.685, 4.312], [4.377, 10.627, 4.22], [3.936, 6.808, 2.0], [4.212, 6.124, 8.305], [4.047, 4.003, 8.839], [9.399, 8.074, 8.789], [9.923, 0.153, 8.26], [10.326, 5.059, 8.647], [5.748, 4.289, 9.899], [2.814, 10.194, 8.559], [5.137, 0.3, 8.652], [7.388, 8.706, 8.717], [0.96, 1.437, 8.3], [3.91, 2.941, 11.016], [7.428, 3.122, 9.615], [-0.026, 3.11, 10.02], [0.434, 6.878, 9.897], [4.703, 4.862, 12.04], [6.771, 6.863, 9.37], [0.436, 9.876, 9.69], [4.376, 0.198, 10.613], [6.661, 10.413, 9.526], [10.748, 1.045, 9.95], [8.323, 4.707, 10.701], [10.33, 5.047, 10.647], [8.815, 1.725, 10.205], [2.212, 10.05, 10.709], [2.131, 3.819, 9.194], [6.489, 1.75, 11.016], [7.939, 8.663, 10.847], [3.029, 8.162, 10.202], [10.184, 8.55, 10.732], [6.107, 6.163, 12.262], [7.588, 6.586, 11.143], [7.639, 10.957, 11.13], [4.833, 1.48, 12.054], [1.601, 1.145, 10.983], [9.608, 10.475, 11.28], [1.043, 5.045, 11.638], [1.776, 3.151, 11.174], [9.577, 6.771, 11.616], [3.44, 5.503, 10.76], [0.981, 8.602, 11.791], [1.961, 6.847, 11.317], [2.889, 3.233, 13.67], [3.337, 6.699, 13.62], [6.761, -0.308, 13.394], [3.261, -0.313, 13.353], [10.456, 2.869, 12.852], [6.258, 3.283, 13.639]], "held_atoms": [0, 1, 2, 3, 4, 5, 6, 7, 8, 9, 10, 11, 12, 13, 14, 15, 16, 17, 18, 19, 20, 21, 22, 23, 24, 25, 26, 27, 28, 29, 30, 31, 32, 33, 34, 35, 36, 37, 38, 39, 40, 41, 42, 43, 44, 45, 46, 47, 48], "kicked_atoms": [81], "direction_of_the_kick": [0, 0, 1], "moves_of_over_0.2_Å_by_the_end_of_the_trial_at_12.24_eV": {"Hf 50": [-0.16, 0.03, -0.27], "O 51": [0.0, 0.26, 0.02], "O 54": [0.02, 0.07, -0.36], "O 58": [0.15, 0.15, 0.16], "O 59": [-0.01, 0.01, -0.72], "O 61": [0.03, -0.03, 0.19], "Hf 63": [0.34, -0.54, -0.56], "O 66": [0.05, -0.37, -0.1], "O 73": [-0.13, 0.4, -0.06], "O 74": [0.0, 0.32, -0.05], "O 75": [-0.19, -0.13, 0.09], "O 76": [-0.19, -0.13, -0.03], "O 78": [0.13, -0.51, 0.06], "Hf 80": [-0.33, 0.24, -0.06], "Hf 81": [-0.34, 0.22, 5.45], "O 83": [-0.29, 0.04, -0.01], "O 84": [-0.11, -0.18, 0.16], "Hf 85": [0.26, 0.02, -0.22], "O 87": [0.18, 0.01, 0.43], "Br 90": [2.7, -1.56, 5.96], "Br 91": [-0.71, 0.67, 0.09], "Br 92": [-0.26, 2.43, 2.1], "Br 93": [-0.16, -0.09, 3.85], "Br 94": [3.87, 0.55, 0.41], "Br 95": [-2.76, 0.49, 4.87]}}, "run_times": ["r²SCAN relaxation in VASP (96 atoms): 803 s on 16 vCPUs (AMD EPYC).", "single point in VASP (r²SCAN), 8 runs (91 to 96 atoms): 146 to 1,896 s each on 16 vCPUs (AMD EPYC, Intel Xeon).", "single points of a free atom or molecule in VASP, in several spin states (r²SCAN), 5 runs (1 to 5 atoms): 164 to 712 s each on 16 vCPUs (AMD EPYC, Intel Xeon).", "a leg of a r²SCAN trajectory in VASP, 23 runs (96 atoms): 823 to 6,500 s each on 16 vCPUs (AMD EPYC, Intel Xeon).", "single points in VASP (r²SCAN, r²SCAN+rVV10, PBEsol, RPBE), 2 runs (95 to 96 atoms): 312 to 969 s each on 16 vCPUs (AMD EPYC, Intel Xeon).", "single points of a free atom or molecule in VASP, in several spin states (r²SCAN, r²SCAN+rVV10, PBEsol, RPBE) (1 atoms): 642 s on 16 vCPUs (AMD EPYC).", "r²SCAN single point in VASP, with Bader's charges by critic2 (96 atoms): 262 s on 16 vCPUs (AMD EPYC).", "single points in VASP (r²SCAN, HSE06), 2 runs (95 to 96 atoms): 885 to 3,893 s each on 16 vCPUs (AMD EPYC).", "single points of a free atom or molecule in VASP, in several spin states (r²SCAN, HSE06) (1 atoms): 798 s on 16 vCPUs (Intel Xeon)."]}